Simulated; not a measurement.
{"formula": "Ba3MnTi2O9", "space_group": "P-3m1", "property": "effective masses", "method": {"name": "r²SCAN+U without spin–orbit coupling or phonons, as the bare bands' conductivity masses, averaged over each edge's carriers at 300 K", "program": "The DFT code and BoltzTraP2 26.3.1", "known_error": "We have no test on magnets, whose masses depend strongly on the functional and the U."}, "notes": ["A carrier's mass is the harmonic mean over directions.", "The distance to the next band is the least at one k-point, among the states within 0.1 eV of the edge.", "The masses are averaged over magnetic domains.", "The moments are held in their order, which a real crystal may have lost at 300 K. Another order, even of nearly the same energy, can halve or double a heavy mass.", "These masses can depend strongly on the U, and with the same U two codes differed by a quarter in one of our tests. Real carriers in such a crystal may hop as small polarons, which are left out.", "The remaining notes are on the crystal's structure and ground state.", "In our tests on oxides, the gap in r²SCAN with a U missed measured ones by 0.5 eV on average, and was about as often too wide as too narrow.", "r²SCAN+U can choose the wrong magnetic order, or give one to a crystal that really has none."], "structure": {"cell": {"a": 5.607, "c": 6.868}, "sites": [["Ba", "1a", 0, 0, 0], ["Ba", "2d", "1/3", "2/3", 0.3359], ["Mn", "1b", 0, 0, 0.5], ["Ti", "2d", "1/3", "2/3", 0.8313], ["O", "3e", 0.5, 0, 0], ["O", "6i", 0.1643, 0.8357, 0.6641]], "relaxed_in": "r²SCAN+U (U = 1.7 eV on Mn and 1.4 eV on Ti)", "starting_structure": "a calculated one from the Alexandria database"}, "values": {"electron_mass_mₑ": 1.5, "electron_masses_by_direction_mₑ": {"in the ab plane": 1.5, "along c": 1.5}, "electron_density_of_states_mass_mₑ": 2.4, "effective_density_of_conduction_states_at_300_K_per_cm3": 9.5e+19, "distance_to_the_next_conduction_band_of_its_spin_eV": 0.0, "hole_mass_mₑ": 2.1, "hole_masses_by_direction_mₑ": {"in the ab plane": 2.1, "along c": 2.2}, "hole_density_of_states_mass_mₑ": 6.3, "effective_density_of_valence_states_at_300_K_per_cm3": 3.9e+20, "distance_to_the_next_valence_band_of_its_spin_eV": 0.0}, "ground_state": {"method": "r²SCAN+U", "program": "dft", "energy_above_hull_meV_per_atom": 43, "magnetic_order": "antiferromagnetic"}, "notes_on_the_results": {"notes": ["Two bands of one spin meet at the valence top, to within 5 meV.", "The magnetic cell is twice as large as the crystal's primitive cell. That folds the bands, so the next band can be the same one, brought from another wavevector."]}, "run_times": {"this_property": ["r²SCAN+U single point with band energies, 6 runs (30 atoms, 144 k-points, spin-polarised): from 36 s (bands at 46 k-points) to 2.4 min (bands at 320 k-points) on 16 vCPUs (AMD EPYC), summing to 11 min.", "BoltzTraP2, band interpolation and Boltzmann transport (30 atoms, 22 bands, 738 irreducible k-points): 29 s on 4 vCPUs (AMD EPYC).", "Together these used 2.9 vCPU-hours."]}}